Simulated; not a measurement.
{"formula": "Nb3Al", "space_group": "Pm-3n", "property": "relaxed structure and ground state", "method": {"name": "optB86b-vdW", "program": "VASP 6.6.1", "in_general": "The crystal is relaxed with density functional theory in VASP, a plane-wave PAW code, using optB86b-vdW, a nonlocal van der Waals functional, with spin. DFT starts from a learned potential's guess (PET-MAD or PET-OMat) where that lies near the starting structure, and from the starting structure too where the guess goes far. A few collinear magnetic orders are tried wherever a moment survives, and the relaxation keeps the starting symmetry unless such an order lowers it. All this is at 0 K, for perfectly ordered crystals, without zero-point energy, spin–orbit coupling or a Hubbard U. VASP gives the energies, forces and stresses, and our own optimiser moves the atoms and the cell, with the stress corrected for the finite cutoff."}, "structure": {"cell": {"a": 5.167}, "sites": [["Nb", "6c", 0.25, 0, 0.5], ["Al", "2a", 0, 0, 0]], "relaxed_in": "optB86b-vdW", "starting_structure": "a calculated one from the Materials Project", "before_relaxation": {"space_group": "Pm-3n", "cell": {"a": 5.207}, "sites": [["Nb", "6c", 0.25, 0, 0.5], ["Al", "2a", 0, 0, 0]]}}, "values": {"volume_Å3_per_atom": 17.25, "density_g_per_cm3": 7.36, "formation_energy_eV_per_atom": -0.173, "band_gap_eV": 0.0, "magnetic_order": "none"}, "notes_on_the_results": {"notes": ["Relaxed Nb₃Al: space group Pm-3n, 8 atoms in the primitive cell, 17.25 Å³ per atom, 7.36 g/cm³", "Neighbours: Nb has 10 Nb (2 at 2.58 and 8 at 3.16 Å) and 4 Al at 2.89 Å. Al has 12 Nb at 2.89 Å [icosahedron].", "Formation energy: −0.173 eV per atom, from bcc Nb (space group Im-3m) and fcc Al (space group Fm-3m).", "Magnetism: no moments. No lower state came from starting with parallel or opposed spins.", "Band gap (optB86b-vdW): none, so it is a metal. The density of states at the Fermi level, averaged over about 0.1 eV, is 1.66 per eV per atom."]}, "run_times": {"this_calculation": ["VASP, optB86b-vdW single point, 6 runs (8 atoms): from 43 s to 80 s (both of those: 256 k-points, spin-polarised, light settings) on 16 vCPUs, summing to 5.7 min.", "VASP, optB86b-vdW single point, 3 runs (16 atoms, 128 k-points, spin-polarised, light settings): 2.6 to 3.5 min each on 32 vCPUs (AMD EPYC), summing to 9.3 min.", "The learned potential PET-OMat, finite-difference Hessian to precondition DFT's relaxation (8 atoms): 11 s on 4 vCPUs (AMD EPYC).", "VASP, optB86b-vdW relaxation (8 atoms, 128 k-points, 3 steps): 77 s on 16 vCPUs (AMD EPYC).", "VASP, optB86b-vdW single point with band energies (8 atoms, 500 k-points, bands at 44 k-points): 66 s on 16 vCPUs (Intel Xeon).", "Together these used 7.2 vCPU-hours."]}}